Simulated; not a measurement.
{"formula": "Sr2FeIrO6", "space_group": "C2/m", "property": "Bader charges", "method": {"name": "r²SCAN+U (U = 2.5 eV on Fe), with Bader's analysis of the density", "program": "our DFT code", "known_error": "In our tests on over 100 crystals, our DFT code's and VASP's mean charges of an element differed by 0.01 e in the median, and by about 0.3 e at most, in perchlorates, where our DFT code's match a calculation with all the electrons."}, "notes": ["A Bader charge is not an oxidation state: in a salt it's usually smaller, and in an alloy it also counts how the atoms share the space.", "Our own script averages the atoms' charges, and gives any maximum of the density on a bond between two like atoms of a non-metal or metalloid to those atoms.", "Electrons between the atoms, as in an electride, count as an atom's unless the density has a maximum there.", "The values leave out spin–orbit coupling.", "The remaining notes are on the crystal's structure and ground state.", "The magnetic orders were compared without spin–orbit coupling, which is strong on Ir, and can change which is lowest.", "r²SCAN+U can choose the wrong magnetic order, or give one to a crystal that really has none."], "caution": "The crystal's structure or ground state is in some doubt; see the notes after the results.", "values": {"mean_charges_e": {"Sr": 1.64, "Fe": 1.91, "Ir": 2.04, "O": -1.2}, "mean_basin_volumes_Å3": {"Sr": 15.6, "Fe": 7.3, "Ir": 10.8, "O": 12.1}}, "structure": {"cell": {"a": 9.629, "b": 5.552, "c": 5.596, "beta": 125.49}, "sites": [["Sr", "4i", 0.2499, 0, 0.7483], ["Fe", "2a", 0, 0, 0], ["Ir", "2d", 0, 0.5, 0.5], ["O", "4i", 0.2526, 0, 0.2074], ["O", "8j", 0.0235, 0.2525, 0.2766]], "relaxed_in": "r²SCAN+U (U = 2.5 eV on Fe)", "starting_structure": "a calculated one from the Materials Project"}, "ground_state": {"method": "r²SCAN+U", "program": "our DFT code", "energy_above_hull_meV_per_atom": 0, "magnetic_order": "ferromagnetic"}, "notes_on_the_results": {"notes": ["The remaining notes are on the crystal's structure and ground state.", "The crystal's relaxation began in space group P-1 with 10 atoms in the primitive cell, and ended within 0.03 Å of the higher symmetry of space group C2/m.", "The crystal comes out as a metal with its U, which suits insulators: a U favours moments, and an order of charges or orbitals that would open a gap can be missed."]}, "run_times": {"this_property": ["Our DFT code, r²SCAN+U single point with Bader charges (10 atoms, 1,080 k-points, spin-polarised): 81 s on 16 vCPUs (AMD EPYC)."]}}